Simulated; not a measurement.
{"formula": "Cs2NpCl4F2", "space_group": "C2/m", "property": "effective masses", "method": {"name": "r²SCAN+rVV10 without spin–orbit coupling or phonons, as the bare bands' conductivity masses, averaged over each edge's carriers at 300 K", "program": "The DFT code and BoltzTraP2 26.3.1"}, "notes": ["A carrier's mass is the harmonic mean over directions.", "The distance to the next band is the least at one k-point, among the states within 0.1 eV of the edge.", "A density-of-states mass is that of one band with both spins which would hold as many carriers.", "The moments are held in their order, which a real crystal may have lost at 300 K. Another order, even of nearly the same energy, can halve or double a heavy mass.", "Values are capped at 50 mₑ. A heavier mass is only rough, and the interpolation's noise can make it far too light.", "In reality an actinide's 5f bands are much changed by spin–orbit coupling and by correlation, which are left out, so the figures for any edge that is made of them are only a rough guide.", "Coordinates of k are in the reciprocal axes of the conventional cell.", "The remaining notes are on the crystal's structure and ground state.", "A partly filled 5f shell has several states in r²SCAN, and a calculation can end in one that is up to 0.1 eV per atom above the lowest, with another gap and another ranking of the magnetic orders. An order of the 5f electrons can distort a crystal far more here than it really does: in our tests it strained a cubic one by 3.5%.", "The ground state's moments on neptunium are the spins alone, without the orbital moments that spin–orbit coupling brings. The real moments on neptunium, and their order, may be quite different, or they may vanish.", "r²SCAN puts the filled 5f levels of neptunium too high and the empty ones too low, so the real gap may be much wider than r²SCAN's, as it was by 1.5 to 2 eV in our tests of three dioxides.", "With spin–orbit coupling a gap in r²SCAN+rVV10 is usually too narrow, so it needn't be nearer the real one than the gap without.", "r²SCAN+rVV10 can choose the wrong magnetic order, or give one to a crystal that really has none."], "caution": "Some of these results are doubtful; see the notes after them.", "structure": {"cell": {"a": 12.111, "b": 7.416, "c": 7.584, "beta": 127.18}, "sites": [["Cs", "4i", 0.2485, 0, 0.7066], ["Np", "2a", 0, 0, 0], ["Cl", "8j", 0.0336, 0.2507, 0.7884], ["F", "4i", 0.2108, 0, 0.2688]], "relaxed_in": "r²SCAN+rVV10", "starting_structure": "a calculated one, made by putting other elements into a structure from the Materials Project or the Crystallography Open Database and relaxing it with the learned potential PET-OMat"}, "values": {"electron_mass_mₑ": 20, "electron_masses_by_direction_mₑ": {"along c": 12, "along b": 14, "normal to the bc plane": "over 50"}, "electron_density_of_states_mass_mₑ": 13, "effective_density_of_conduction_states_at_300_K_per_cm3": 1.2e+21, "conduction_bottom_at": "zone-boundary point k = (1, 0, −0.5)", "distance_to_the_next_conduction_band_of_its_spin_eV": 0.0, "distance_to_the_conduction_bottom_of_the_other_spin_eV": 0.34, "hole_mass_mₑ": "over 50", "hole_masses_by_direction_mₑ": {"along b": 28, "along c": "over 50", "normal to the bc plane": "over 50"}, "hole_density_of_states_mass_mₑ": 22, "effective_density_of_valence_states_at_300_K_per_cm3": 2.6e+21, "valence_top_at": "zone-boundary point k = (1, 0, −0.5)", "distance_to_the_next_valence_band_of_its_spin_eV": 0.0, "distance_to_the_valence_top_of_the_other_spin_eV": 1.49}, "ground_state": {"method": "r²SCAN+rVV10", "program": "dft", "energy_above_hull_meV_per_atom": 48, "magnetic_order": "ferromagnetic", "kind_of_order_is_decided_in_this_method": false}, "notes_on_the_results": {"notes": ["Electrons, whose edge lies at the zone-boundary point k = (1, 0, −0.5): 12.5 mₑ along c, 14.0 along b and 620 normal to the bc plane, with a harmonic mean of 19.6. Their density-of-states mass, that of one band with both spins which would hold as many carriers as all their valleys do, is 12.9 mₑ. At the edge's own wavevector, the next band of its spin lies 0.09 eV higher. Among the states within 0.1 eV of the edge, that vertical distance falls to zero. The other spin's edge lies about 0.34 eV higher.", "Holes, whose edge lies at the zone-boundary point k = (1, 0, −0.5): 28.5 mₑ along b, 100 along c and 1500 normal to the bc plane, with a harmonic mean of 66. Their density-of-states mass, that of one band with both spins which would hold as many carriers as all their valleys do, is 21.9 mₑ. At the edge's own wavevector, the next band of its spin lies 0.06 eV lower. Among the states within 0.1 eV of the edge, that vertical distance falls to zero. The other spin's edge lies about 1.49 eV lower.", "The gap of these bands, 1.87 eV, is well under HSE06's, 3.94, so their edges may be other states than the real ones, or have other shapes.", "A check of the slopes at some points suggests that the interpolation makes the holes about 13% too heavy.", "The remaining notes are on the crystal's structure and ground state.", "The crystal's relaxation began in space group I4/mmm with 9 atoms in the primitive cell, and didn't keep that symmetry.", "The magnetic order is undecided, since the lowest states are too close to rank with confidence."], "on_the_method": {"known_error": "We have no test on magnets or on bands as narrow as its electrons' and holes', whose masses depend strongly on the functional, and whose real carriers often hop as small polarons."}}, "run_times": {"this_property": ["r²SCAN+rVV10 single point with band energies, 5 runs (9 atoms, 144 k-points, spin-polarised): from 28 s (bands at 1 k-point) to 1.9 min (bands at 320 k-points) on 16 vCPUs, summing to 5.4 min.", "BoltzTraP2, band interpolation and Boltzmann transport (9 atoms, 8 bands, 316 irreducible k-points): 8 s on 4 vCPUs (Intel Xeon).", "Together these used 87 vCPU-minutes."]}}